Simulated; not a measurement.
{"series": "A molecule breaks one of a surface atom's bonds (the etchant: F₂; the proton's relay: none; the surface: Si(100)-(2×1), with one H on each dimer atom; the site: 1; the atom's end groups: H; the atom's bonds to the solid: 3; the dopant: As; the kind of bond: one to the solid)", "what_changes": "the bond", "about": "These values are gathered from the members' own records, and the series may have further members that aren't given here. A pair of members is compared in the methods that have both. The methods disagree on it if two put it in opposite orders, each by more than any stated margin, and it's otherwise too close to tell if one is within that margin. Signs are counted likewise. A percentage is null where the mean size is within the margin. Agreement between methods doesn't show that they're right.", "quantities": [{"quantity": "the reaction energy, in eV", "methods_and_checks": ["Plane-wave PAW DFT on slabs in VASP 6.6.1, with no zero-point terms. A learned potential proposed the structures, r²SCAN+rVV10 converged them, and any other method is a single point on those. Where 17 saddles from the same search were set against experiments, mostly for small molecules on silicon and metals, r²SCAN+rVV10's energy from the gas was off by 0.38 eV on average (70% of their mean size), and too low in 16. Against seven measured activation energies of eliminations from silanes, halodisilanes and germanes in the gas, r²SCAN+rVV10 with zero-point terms was off by 0.18 eV on average (8%), and missed our mark on the changes between like reactions (0.28 eV off, or about 100% of their mean size). On those molecules ωB97M-V (7%) and CCSD(T) (5%) met our marks. The highest step of one atom's removal didn't predict the measured activation energies of eight whole etches of Si and SiO₂, and missed our mark. Three of those, all by halogens or their atoms, had a stage for which no path to a stable product was found, and the other five were off by 0.8 eV on average (about 80%). These checks, and any counts of repeated searches, are from calculations in our DFT code, another code. The quickest 26 of 28 steps that were searched afresh in both codes had the same sort of outcome, though in one a search found only a part of the path. Their r²SCAN+rVV10 barriers and other energies differed by a mean 0.018 eV (under 2%), and by at most 0.05 eV but for two reaction energies (0.13 and 0.28 eV), whose searches probably found different products. The other 2 weren't compared. RPBE has no dispersion term, so can put a state that dispersion binds, as it does a large adsorbed molecule, far too high. The methods' agreement is therefore also counted without it."], "members": [{"member": "to *Si (a back bond)", "note": "Its own record lists a doubt. A search for the etchant's first reaction there has a record of its own. It's to the lowest product found. The first search's product gives -6.84 eV in r²SCAN+rVV10.", "r²SCAN+rVV10": -6.92, "HSE06-D3(BJ)": -6.66, "rev-vdW-DF2": -6.56, "RPBE": -5.95}, {"member": "to *SiH (a dimer bond)", "note": "Its own record lists a doubt. A search for the etchant's first reaction there has a record of its own.", "r²SCAN+rVV10": -7.76, "HSE06-D3(BJ)": -7.58, "rev-vdW-DF2": -7.37, "RPBE": -6.85}], "agreement": {"margin": 0.03, "all methods but RPBE": {"on_each_member's_sign": {"agree": 2, "disagree": 0}, "on_each_pair's_order": {"agree": 1, "disagree": 0}}, "all methods": {"on_each_member's_sign": {"agree": 2, "disagree": 0}, "on_each_pair's_order": {"agree": 1, "disagree": 0}}, "HSE06-D3(BJ) against r²SCAN+rVV10": {"on_each_member's_sign": {"agree": 2, "disagree": 0}, "on_each_pair's_order": {"agree": 1, "disagree": 0}, "mean_difference": 0.22, "mean_absolute_difference_as_percent_of_the_mean_size": 3.0, "mean_absolute_difference_in_changes_between_members_as_percent_of_their_mean_size": 9.5}, "rev-vdW-DF2 against r²SCAN+rVV10": {"on_each_member's_sign": {"agree": 2, "disagree": 0}, "on_each_pair's_order": {"agree": 1, "disagree": 0}, "mean_difference": 0.375, "mean_absolute_difference_as_percent_of_the_mean_size": 5.1, "mean_absolute_difference_in_changes_between_members_as_percent_of_their_mean_size": 3.6}, "RPBE against r²SCAN+rVV10": {"on_each_member's_sign": {"agree": 2, "disagree": 0}, "on_each_pair's_order": {"agree": 1, "disagree": 0}, "mean_difference": 0.94, "mean_absolute_difference_as_percent_of_the_mean_size": 12.8, "mean_absolute_difference_in_changes_between_members_as_percent_of_their_mean_size": 7.1}}}]}